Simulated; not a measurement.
{"formula": "Si", "space_group": "Fd-3m", "property": "the elastic constants, and the bulk, shear and Young's moduli, in a hybrid", "method": {"name": "small strains in a hybrid, starting from the crystal as relaxed in HSEsol", "program": "dft", "run_in": "HSEsol", "as_run": ["The DFT code strained the relaxed crystal in HSEsol. Its stresses are corrected for a coarse k-mesh by runs of r²SCAN."], "in_general": "The crystal is strained slightly along each independent direction, in the hybrid that relaxed it and its own magnetic order. Each cell's atoms are relaxed on a coarse k-mesh, and r²SCAN's change of stress on a fine one corrects for that, except in a magnetic or correlated insulator, or where a strain nearly closes r²SCAN's gap. The moduli are Hill's means at 0 K. The DFT code relaxes the crystal and each strained cell's atoms, and gives the stresses. Our own scripts combine them and fit the constants."}, "notes": ["The DFT code strained the relaxed crystal in HSEsol. Its stresses are corrected for a coarse k-mesh by runs of r²SCAN."], "structure": {"origin_choice": 2, "cell": {"a": 5.418}, "sites": [["Si", "8a", 0.125, 0.125, 0.125]], "relaxed_in": "HSEsol", "starting_structure": "a measured one from the Crystallography Open Database"}, "values": {"bulk_modulus_in_GPa": 101, "shear_modulus_in_GPa": 68, "Young's_modulus_in_GPa": 167}, "notes_on_the_results": {"notes": ["Elastic constants in GPa (atoms relaxed under strains of about 1%): C₁₁ = 171, C₁₂ = 66.0, C₄₄ = 81.2.", "A polycrystal, by Hill's mean: bulk modulus 101 GPa, shear modulus 68.2 GPa, Young's modulus 167 GPa, Poisson's ratio 0.22.", "Held at the hybrid's lattice and not its own, and with its atoms relaxed, r²SCAN gives a bulk modulus of 103 GPa and a shear modulus of 69.2 GPa."]}, "run_times": {"this_calculation": ["r²SCAN relaxation in a fixed cell for the elastic constants, 3 runs (2 atoms, 11×11×11 k-mesh): from 2 s (1 step) to 6 s (3 steps) on 4 vCPUs (AMD EPYC), summing to 14 s.", "HSEsol relaxation in a fixed cell for the elastic constants, 2 runs (2 atoms, 6×6×6 k-mesh, 1 step): 5 to 13 s each on 16 vCPUs.", "r²SCAN single point for the elastic constants, 4 runs (2 atoms): from 1 s (6×6×6 k-mesh) to 2 s (11×11×11 k-mesh) on 4 vCPUs (AMD EPYC), summing to 6 s.", "Together these used 6.1 vCPU-minutes."]}}